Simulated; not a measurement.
{"formula": "LaTe3", "space_group": "Cmcm", "property": "relaxed structure and ground state", "method": {"name": "revPBE+D3", "program": "dft", "in_general": "The crystal is relaxed with density functional theory in a plane-wave PAW code, using revPBE+D3, with spin. That is revPBE, a GGA functional, with the D3(BJ) correction for dispersion forces. DFT starts from a learned potential's guess (PET-MAD or PET-OMat) where that lies near the starting structure, and from the starting structure too where the guess goes far. A few collinear magnetic orders are tried wherever a moment survives, and the relaxation keeps the starting symmetry unless such an order lowers it. All this is at 0 K, for perfectly ordered crystals, without zero-point energy, spin–orbit coupling or a Hubbard U."}, "values": {"volume_Å3_per_atom": 30.34, "density_g_per_cm3": 7.14, "formation_energy_eV_per_atom": -1.115, "band_gap_eV": 0.0, "magnetic_order": "none"}, "structure": {"cell": {"a": 4.348, "b": 25.61, "c": 4.36}, "sites": [["La", "4c", 0, 0.1673, 0.25], ["Te", "4c", 0, 0.2966, 0.25], ["Te", "4c", 0, 0.5668, 0.25], ["Te", "4c", 0, 0.9334, 0.25]], "relaxed_in": "revPBE+D3", "starting_structure": "a calculated one from the Materials Project", "before_relaxation": {"space_group": "Cmcm", "cell": {"a": 4.428, "b": 27.172, "c": 4.431}, "sites": [["La", "4c", 0, 0.1705, 0.25], ["Te", "4c", 0, 0.295, 0.25], ["Te", "4c", 0, 0.5734, 0.25], ["Te", "4c", 0, 0.9265, 0.25]]}}, "notes_on_the_results": {"notes": ["Relaxed LaTe₃: space group Cmcm, 8 atoms in the primitive cell, 30.34 Å³ per atom, 7.14 g/cm³", "Neighbours: La has 9 Te at 3.21 to 3.38 Å. Te1 has 5 La (4 at 3.21 and 1 at 3.31 Å). Te2 has 4 Te at 3.08 Å and 2 La at 3.37 Å. Te3 has 4 Te at 3.08 Å and 2 La at 3.38 Å.", "The strongest bonds, judged by their lengths, form layers, and the shortest contact between those is Te–Te at 4.05 Å.", "Formation energy: −1.115 eV per atom, from double hcp La (space group P6_3/mmc) and trigonal Te (space group P3_121).", "Magnetism: no moments. No lower state came from starting with parallel spins.", "Band gap (revPBE+D3): none, so it is a metal. The density of states at the Fermi level, averaged over about 0.1 eV, is 0.25 per eV per atom."]}, "run_times": {"this_calculation": ["revPBE+D3 single point, 4 runs (8 atoms): from 7 s (128 k-points, light settings) to 16 s (128 k-points, spin-polarised, light settings) on 4 vCPUs, summing to 47 s.", "revPBE+D3 relaxation (8 atoms, 144 k-points, 7 steps): 22 s on 4 vCPUs (AMD EPYC).", "revPBE+D3 relaxation (8 atoms, 384 k-points, 7 steps): 15 s on 16 vCPUs (Intel Xeon).", "revPBE+D3 single point with band energies (8 atoms, 243 k-points, bands at 177 k-points): 13 s on 16 vCPUs (Intel Xeon).", "s-dftd3, D3 dispersion energies at several volumes (8 atoms): 1 s on 4 vCPUs (Intel Xeon).", "Together these used 12 vCPU-minutes."]}}